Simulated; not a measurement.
{"fragment": "IrCl", "formula": "IrCl", "covered_by": "CO*, 8 in the cell, or 7.8 a nm²", "face": "Ir(111)", "about": "Part of a network of reactions for the thermal atomic layer deposition of Ir on itself. The slab was cut from the crystal at rev-vdW-DF2's lattice (a = 3.859 Å), and is 11.1 Å thick, with its lowest 67% of atoms held. In rev-vdW-DF2's tests of this slab with Cl, CO and an adatom, a finer k-mesh than the energies' moved an energy of adsorption by up to 0.02 eV (1.0%), a wider cell (where the site was the same) by 0.05 eV (2.3%), and more held layers by 0.06 eV (2.9%), where the percentages are of those energies' mean size.", "method": "Plane-wave PAW DFT in our DFT code. rev-vdW-DF2 made the structures and vibrations, from starts that learned potentials proposed, and r²SCAN+rVV10, optB88-vdW and RPBE are single points on those structures. optB88-vdW is close kin to rev-vdW-DF2, so their agreement shows little. RPBE has no dispersion, so it binds large fragments too weakly, to the slab and to each other. A star marks what is adsorbed. Energies are electronic, with no zero-point energy unless they say so. PET-MAD ran with D3 dispersion. The slab is Ir96, with its lowest 64 atoms held, in a cell of 1.03 nm² by 27.5 Å, with a dipole correction. Its k-mesh is 2×2 shifted for structures and 3×3 shifted for energies, which are extrapolated from a Gaussian smearing of 0.2 eV. Each energy had a search for lower electronic states. rev-vdW-DF2's also tested for a magnet, and the other methods have spin only where it found one. In a bond or a structure the slab's atoms are marked (s) and the layer's (l), and z is from the slab's highest atom under the layer alone. Atoms count as bonded within 1.22 times the sum of their covalent radii plus 0.1 Å, and hollows of different stacking aren't told apart. Wavenumbers are with the slab held still, so by the reduced mass the stretch of a bond to one of its atoms is too low, by up to about half where that atom is much the lighter. The layer is held still too, so the stretch of a heavy atom's bond to one of its light atoms can be several times too low. The layer's copies are spectators, and whatever the equation names is added to them. Every structure has that same count, which stay whole on the slab but are arranged anew, and its energy is taken against the layer alone, as its own search arranged it, which needn't be the lowest way. What is added can squeeze the spectators into the rest of a small cell, which can cost more than on a wide face at this coverage. Only a metal atom that is added, bare or in a complex, may bond to spectators, and not if one of its ligands is their like. Any other bond to one counts as another species, and so as another step. Whether such a layer would form, or last at a process's temperature, isn't tested here.", "the_layer_alone_in_rev-vdW-DF2": {"copies_by_their_bonds": {"C to 1 Ir": 8}}, "known_errors": ["Against 9 binding energies of H, O and small molecules on Ru, Rh and Ir, derived from measurements, the mean absolute error was 0.33 eV (29% of the mean size) in rev-vdW-DF2, 0.49 (43%) in r²SCAN+rVV10, 0.33 (29%) in optB88-vdW and 0.29 (25%) in RPBE. In rev-vdW-DF2, all of them were too strong. RPBE's error is mostly that of NH₃ and two alkanes, which it binds too weakly or not at all. In rev-vdW-DF2, 7 differences between them of over 0.2 eV (0.61 on average) were 25% off, and 100% had the right sign. So rev-vdW-DF2 missed our pass mark (0.2 eV and 25%, with differences under 50% off and 85% right in sign). Trends between faces are barely tested. No measured case had a halogen, a precursor or a large ligand, or was on Mo or a compound.", "In all 26 whole reactions that were checked against tabulated enthalpies (of metal halides, carbonyls and RuO₄), all four methods put the way from the gaseous precursor to the film too far uphill, by a mean 1.6 to 1.9 eV a molecule (47% to 57% of the mean size). Their spread doesn't show this error, and how it's shared among the steps is unknown.", "That check is of clean faces. Among spectators only two values were checked, water's binding among O on Ru and CO's barrier to burning among O on Rh (with 0.44 of a layer, against the measured 0.5), and the mean absolute error was 0.18 eV (20% of the mean size) in rev-vdW-DF2, 0.33 (37%) in r²SCAN+rVV10, 0.18 (21%) in optB88-vdW and 0.27 (30%) in RPBE. These are too few for a pass.", "A lower arrangement may exist. A fragment that is no step's reactant has seldom had such a start.", "Of 161 random states and tops on covered faces, a search twice as long from another seed found one lower by over 0.1 eV for 29 (18%), by 1.12 eV at most, and only a higher one for 25. It found one for 1 of the 2 that had none.", "In 14 random cases with no spin in the narrower cells, VASP's r²SCAN+rVV10 gave the saddles' heights over their two ends within 0.008 eV of this program's on average (1.0% of their mean size), and 0.04 eV at worst."], "search": "The learned potential PET-MAD relaxed 56 starts, and then 32 changes to the lowest. Another learned potential relaxed the lowest again. DFT relaxed 3 of the proposed structures.", "reaction": "Ir(solid) + HCl(g) → IrCl* + 0.5 H2(g)", "its_energy_eV": {"covered": {"rev-vdW-DF2": 0.69, "r²SCAN+rVV10": 0.63, "optB88-vdW": 0.55, "RPBE": 1.18, "range": "0.63 eV, 83% of their mean size (0.14 eV without RPBE)", "signs": "agree"}, "clean": {"rev-vdW-DF2": 0.02, "r²SCAN+rVV10": -0.05, "optB88-vdW": -0.1, "RPBE": 0.11}}, "rise_from_the_clean_face_eV": {"rev-vdW-DF2": 0.67, "r²SCAN+rVV10": 0.68, "optB88-vdW": 0.65, "RPBE": 1.07, "range": "0.42 eV, 55% of their mean size (0.03 eV without RPBE)", "signs": "agree"}, "in_rev-vdW-DF2": {"bonded": "Ir to 3 Ir", "bonded_on_the_clean_face": "Ir to 3 Ir", "bonds_to_the_slab_Å": {"Ir1–Ir(s)": [2.46, 2.5, 2.52]}, "own_bonds_Å": {"Ir1–Cl2": 2.19}, "bader_charge_e": -0.09, "bader_charges_e": {"Ir1": 0.23, "Cl2": -0.32}, "work_function_eV": {"the_layer_alone": 6.23, "with_it": 6.21}, "wavenumbers_cm-1": "44 52 93 101 150 396", "to_the_nearest_spectators_Å": ["Ir1–C(l) 3.45", "Ir1–C(l) 3.84", "Ir1–C(l) 3.86"], "structure_Å": "Ir1 0.00 0.00 1.69; Cl2 0.06 0.10 3.88; Ir(s) -1.39 -0.89 -0.21; Ir(s) 1.36 -0.87 -0.21; Ir(s) -0.01 1.53 -0.24; C(l) -0.42 -3.43 1.80; C(l) -1.53 3.52 1.81; C(l) -3.78 -0.76 1.81"}, "run_times": ["a search for a fragment's layers with the learned potential PET-MAD (136 atoms): 3,047 s on 16 vCPUs (AMD EPYC).", "anneals by molecular dynamics, and relaxations with a learned potential, and not DFT (112 atoms): 83 s on one shared H100.", "relaxations with a learned potential, and not DFT, 2 runs (112 to 114 atoms): 2 s each on one shared H100.", "rev-vdW-DF2 relaxation of a slab in our DFT code, 8 runs (112 to 114 atoms): 79 to 331 s each on 16 vCPUs (AMD EPYC, Intel Xeon).", "rev-vdW-DF2 single point on a slab in our DFT code, with a search for lower electronic states, 3 runs (112 to 114 atoms): 47 to 1,887 s each on 16 vCPUs (AMD EPYC, Intel Xeon).", "a search for a fragment's poses with the learned potential PET-MAD (98 atoms): 146 s on 16 vCPUs (AMD EPYC).", "a search for a fragment's poses among spectators with the learned potential PET-MAD (114 atoms): 328 s on 16 vCPUs (Intel Xeon).", "r²SCAN+rVV10 single point on a slab in our DFT code, with a search for lower electronic states, 2 runs (112 to 114 atoms): 358 to 488 s each on 16 vCPUs (AMD EPYC, Intel Xeon).", "optB88-vdW single point on a slab in our DFT code, with a search for lower electronic states, 2 runs (112 to 114 atoms): 72 to 124 s each on 16 vCPUs (AMD EPYC, Intel Xeon).", "RPBE single point on a slab in our DFT code, with a search for lower electronic states, 2 runs (112 to 114 atoms): 49 to 70 s each on 16 vCPUs (AMD EPYC).", "rev-vdW-DF2 force constants of an adsorbate by finite differences in our DFT code (114 atoms): 458 s on 16 vCPUs (AMD EPYC)."]}